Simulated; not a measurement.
{"material": "P-3m1 La₂O₃(0001) on Fm-3m Pd(100)", "what": "A dielectric film's permittivity, and the inverse capacitance of its ideal interface, calculated in r²SCAN+rVV10", "check_against_measurements": "The interface capacitance from this method failed its check against measurements, so it is only an ideal, abrupt interface's and shouldn't be taken for a real device's. On six measured capacitors it did worse than guessing, being about 60 m²/F too low for two of amorphous Al₂O₃, for which sapphire stood in, and from 7 too low to 9 too high for the others. The permittivities were far better than guessing, but also missed the bars that were set beforehand: the static one through a few crystals with soft modes, and the electronic one narrowly.", "cell": {"method": "Both lattices are from r²SCAN+rVV10 in VASP, and the electrode is strained to fit the film. This is the pair's smallest fit, whose faces needn't be those that would grow. The learned potential PET-MAD, with D3's dispersion, relaxed 32 placings and chose the endings and how the two lie. r²SCAN+rVV10 in our DFT code then relaxed the stack to 0.01 eV/Å, within any symmetry that it nearly had, and with the electrode's last 3 Å held where that potential left it. The DFT runs have no spin. It wasn't searched for unstable modes, and nothing tests whether the two would react.", "film": {"bulk_lattice_lengths_A": [3.924, 3.924, 6.077], "atoms": 60, "thickness_between_outer_atoms_A": 22.6, "plane_at_the_interface_before_relaxing": "3 O"}, "electrode": {"bulk_lattice_lengths_A": [3.897, 3.897, 3.897], "atoms": 25, "thickness_between_outer_atoms_A": 7.6, "plane_at_the_interface_before_relaxing": "5 Pd", "strain_in_the_plane": "+4.6% and +0.7%"}, "shortest_distance_across": "2.12 Å, from the electrode's Pd to the film's O"}, "definitions": "The permittivity is along the film's normal. For a film of thickness t, 1/C per area is t/(ε ε₀) plus this one interface's inverse capacitance, and a capacitor's other interface adds its own. t counts from where the film would begin if all its atoms had the density of its middle, and each Å by which that plane is moved into the film adds 11.29/ε m²/F. A negative value only means that the film acts thinner than t. The added oxide thickness is the same quantity in Å of SiO₂. The electrode's imperfect screening is included. A small part of that, the Fermi level's rise within its bands, was worked out from its levels outside the program. Here t counts from 0.98 Å above the electrode's highest atom. Our DFT code's own output counts t from the input's dielectric_boundary, midway between the two sides, and lacks that small part, so it prints another value.", "with_relaxed_ions": {"method": "r²SCAN+rVV10, on 7×3 k-points with 0.15 eV of Gaussian smearing. A charged sheet over the film draws in 3×10¹² electrons per cm², and the values come from a straight line through the potential's change in the film. The ions relax in its field, at 0 K, with the film free along its normal and in shear but clamped in its plane. Constant forces cancel those that the first relaxation left.", "program": "Our DFT code (PAW, 500 eV)", "known_error": "The permittivity was a median of 4% from measurements at room temperature, on 39 crystals, but four of the five measured above 30 came out 18 to 110% too high. The inverse capacitance failed its check, and in trials on about 40 stacks a thicker film, a tighter relaxation or an electrode's finer k-mesh moved it by up to 0.8 m²/F, but for one that then fell into another structure.", "errors_from_the_lines_bend_and_any_leak_alone": {"permittivity": 0.2, "inverse_capacitance_m2_per_F": 0.05}, "static_permittivity": 25.1, "inverse_interface_capacitance_m2_per_F": -0.2, "added_oxide_thickness_A": -0.1}, "with_frozen_ions": {"method": "r²SCAN+rVV10, on 7×3 k-points with 0.15 eV of Gaussian smearing. A charged sheet over the film draws in 3×10¹² electrons per cm², and the values come from a straight line through the potential's change in the film. The ions are frozen.", "program": "Our DFT code (PAW, 500 eV)", "known_error": "The permittivity was 5% too high on average, against 36 measured crystals. This inverse capacitance wasn't compared with measurements. A k-mesh twice as fine moved it by up to 0.3 m²/F on ten electrodes. VASP repeated it within 0.5 on five of the six stacks that had a value in both codes.", "errors_from_the_lines_bend_and_any_leak_alone": {"permittivity": 0.02, "inverse_capacitance_m2_per_F": 0.1}, "electronic_permittivity": 4.42, "inverse_interface_capacitance_m2_per_F": -0.6, "added_oxide_thickness_A": -0.2}, "bulk_crystal": {"method": "The dielectric response of the film's bulk crystal in r²SCAN+rVV10, along the film's normal, at 0 K and in a fixed cell", "program": "our DFT code", "known_error": "Against measurements, the electronic value was 5% too high on average (41 crystals). The static one was a median of 5% off (43), but up to 60% too high where a mode is soft, and over three times too high in rutile.", "pressure_at_this_lattice_GPa": 0.3, "static_permittivity": 24.9, "electronic_permittivity": 4.42}, "structure": {"about": "As relaxed above. The first 60 atoms are the film's.", "cell_in_the_plane_A": [[3.924, 0.0], [-1.962, 10.195]], "symbols": "O La O La O O La O La O O La O La O O La O La O O La O La O O La O La O O La O La O O La O La O O La O La O O La O La O O La O La O O La O La O Pd Pd Pd Pd Pd Pd Pd Pd Pd Pd Pd Pd Pd Pd Pd Pd Pd Pd Pd Pd Pd Pd Pd Pd Pd", "positions_A": "-0.01 2.27 37.98; 1.96 1.14 37.37; -0.01 0.01 35.87; -0.01 2.27 34.39; 1.96 1.14 33.73; -0.01 2.27 31.94; 1.96 1.14 31.28; -0.01 0.01 29.79; -0.01 2.28 28.30; 1.96 1.15 27.64; -0.01 2.27 25.86; 1.96 1.14 25.20; -0.01 0.00 23.70; -0.01 2.28 22.21; 1.96 1.14 21.55; -0.01 2.30 19.79; 1.96 1.17 19.10; -0.01 0.10 17.64; -0.01 2.31 16.01; 1.96 1.09 15.46; 1.96 5.67 37.98; -0.01 4.54 37.37; 1.96 3.40 35.87; 1.96 5.67 34.39; -0.01 4.54 33.73; 1.96 5.67 31.95; -0.01 4.54 31.28; 1.96 3.41 29.79; 1.96 5.67 28.30; -0.01 4.54 27.64; 1.96 5.68 25.85; -0.01 4.54 25.20; 1.96 3.40 23.72; 1.96 5.68 22.23; -0.01 4.55 21.58; 1.96 5.66 19.80; -0.01 4.56 19.12; 1.96 3.43 17.54; 1.96 5.67 16.13; -0.01 4.63 15.39; -0.01 9.07 37.98; 1.96 7.94 37.37; -0.01 6.81 35.87; -0.01 9.07 34.39; 1.96 7.94 33.73; -0.01 9.07 31.94; 1.96 7.94 31.28; -0.01 6.80 29.79; -0.01 9.07 28.30; 1.96 7.94 27.64; -0.01 9.08 25.87; 1.96 7.95 25.20; -0.01 6.83 23.71; -0.01 9.08 22.20; 1.96 7.95 21.54; -0.01 9.08 19.73; 1.96 7.92 19.12; -0.01 6.74 17.69; -0.01 9.09 16.25; 1.96 7.97 15.72; 1.96 4.02 6.00; 0.00 4.02 7.84; 1.96 4.06 9.67; 0.00 4.07 11.48; 1.96 3.95 13.35; 1.96 8.10 6.00; 0.00 8.10 7.84; 1.96 8.08 9.71; 0.00 8.08 11.69; 1.96 8.09 13.60; 0.00 6.06 6.00; 1.96 6.06 7.84; 0.00 6.11 9.70; 1.96 6.11 11.59; 0.00 5.98 13.54; 0.00 1.98 6.00; 1.96 1.98 7.84; 0.00 1.96 9.66; 1.96 1.97 11.41; 0.00 2.00 13.20; 0.00 10.14 6.00; 1.96 10.14 7.84; 0.00 10.08 9.70; 1.96 10.04 11.56; 1.96 0.08 13.49"}, "run_times": ["structure search with the learned potential PET-MAD and D3 (85 atoms): 148 s on 16 vCPUs (AMD EPYC).", "r²SCAN+rVV10 relaxation of the stack in our DFT code (85 atoms): 541 s on 16 vCPUs (AMD EPYC).", "r²SCAN+rVV10 gating of the stack with frozen ions in our DFT code (85 atoms): 806 s on 16 vCPUs (AMD EPYC).", "r²SCAN+rVV10 gating of the stack with relaxed ions in our DFT code (85 atoms): 3,271 s on 32 vCPUs (AMD EPYC).", "r²SCAN+rVV10 dielectric response of the bulk crystal in our DFT code (5 atoms): 27 s on 16 vCPUs (AMD EPYC)."]}